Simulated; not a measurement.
{"step": "Ru(PhEt)* → Ru* + PhEt*", "abbreviations": {"PhEt": "ethylbenzene, C8H10"}, "face": "Ru(0001)", "about": "Part of a network of reactions for the thermal atomic layer deposition of Ru on itself. The slab was cut from the crystal at rev-vdW-DF2's lattice (a = 2.711, c = 4.276 Å), and is 6.4 Å thick, with its lowest 50% of atoms held. In rev-vdW-DF2's tests of this slab with Cl, CO and an adatom, a finer k-mesh than the energies' moved an energy of adsorption by up to 0.01 eV (0.5%), a wider cell (where the site was the same) by 0.01 eV (0.6%), and more held layers by 0.07 eV (3.3%), where the percentages are of those energies' mean size.", "method": "Plane-wave PAW DFT in our DFT code. rev-vdW-DF2 made the structures and vibrations, from starts that learned potentials proposed, and r²SCAN+rVV10, optB88-vdW and RPBE are single points on those structures. optB88-vdW is close kin to rev-vdW-DF2, so their agreement shows little, and RPBE has no dispersion, so it binds large fragments too weakly. A star marks what is adsorbed. Each fragment is alone in its cell on a clean face, where a film that grows is crowded and rough. Energies are electronic, with no zero-point energy unless they say so. The slab is Ru64, with its lowest 32 atoms held, in a cell of 1.02 nm² by 25 Å, with a dipole correction. Its k-mesh is 2×2 shifted for structures and 3×3 shifted for energies, which are extrapolated from a Gaussian smearing of 0.2 eV. Each energy had a search for lower electronic states. rev-vdW-DF2's also tested for a magnet, and the other methods have spin only where it found one. Wavenumbers are with the slab held still, so by the reduced mass the stretch of a bond to one of its atoms is too low, by up to about half where that atom is much the lighter. Reactants and products are each at their lowest found, and apart, from runs that aren't among those timed here. Atoms count as bonded within 1.22 times the sum of their covalent radii plus 0.1 Å, and hollows of different stacking aren't told apart.", "search": "The learned potential PET-MAD began 64 scans, and refined the lowest. Another learned potential climbed from 32 copies of the lowest tops. DFT tried 1 of the lowest paths, and a lower one may exist. Moves between sites and conformers are taken to be faster than the step. One calculator jumped between all these structures, which is the likely cause of any warning on its trajectory's energy.", "known_errors": ["Against 15 barriers of small molecules on Ru, Rh, Ir and NiAl, derived from measurements (three are those of functionals that match molecular beams, one of them RPBE), the mean absolute error was 0.41 eV (46% of the mean size) in rev-vdW-DF2, 0.50 (55%) in r²SCAN+rVV10, 0.35 (39%) in optB88-vdW and 0.16 (18%) in RPBE. On average rev-vdW-DF2 put the 7 from the gas 0.56 eV (77%) too low, the 5 splittings on the surface 0.29 eV (31%) too low and the 3 recombinations 0.28 eV (22%) too high. In rev-vdW-DF2, 29 differences between them of over 0.2 eV (0.87 on average) were 58% off, and 86% had the right sign. So rev-vdW-DF2 missed our pass mark (0.2 eV and 25%, with differences under 50% off and 85% right in sign). RPBE met it. Trends between faces are barely tested. No measured case had a halogen, a precursor or a large ligand, or was on Mo or a silicide.", "In all 26 whole reactions that were checked against tabulated enthalpies (of metal halides, carbonyls and RuO₄), all four methods put the way from the gaseous precursor to the film too far uphill, by a mean 1.6 to 1.9 eV a molecule (47% to 57% of the mean size). Their spread doesn't show this error, and how it's shared among the steps is unknown.", "A random 162 steps were searched again on PET-MAD alone, about three times as hard and from another seed. In rev-vdW-DF2 its top was over 0.1 eV lower (about 14% of a typical barrier) in 24, and that much higher in 11. Only 10 of the lower ones were converged saddles that lead to the products, and those were at most 0.5 eV lower.", "As a test of the program alone, VASP made r²SCAN+rVV10 single points on the same structures for 1099 steps of smaller fragments without spin. Its barriers differed from our DFT code's by a mean 0.004 eV (0.6% of their mean size), and by at most 0.03."], "outcome": "The top is a saddle that was converged on DFT's forces, with a negative curvature along its mode. DFT relaxations from its two sides gave the structures before and after it. Those could stop at 0.05 eV/Å, so either may be a shelf and no true minimum. It's the highest point of a path of several stages, not all of which DFT followed.", "top_above_the_reactants_eV": {"rev-vdW-DF2": 0.77, "r²SCAN+rVV10": 0.79, "optB88-vdW": 0.91, "RPBE": 1.49, "range": "0.72 eV, 73% of their mean size (0.14 eV without RPBE)"}, "reaction_energy_eV": {"rev-vdW-DF2": -0.38, "r²SCAN+rVV10": -0.45, "optB88-vdW": -0.19, "RPBE": 0.34, "range": "0.79 eV, 232% of their mean size (0.26 eV without RPBE)", "signs": "differ, but only by RPBE's"}, "rates": {"about": "By transition-state theory, at kT/h over the highest in free energy of the top and the two sides, with no tunnelling, diffusion or count of equivalent paths. Where two fragments meet, a constant is per site, and is to be multiplied by both coverages. The adsorbate's atoms vibrate harmonically on a rigid slab, with imaginary modes and those under 50 cm⁻¹ raised to that, which understates the entropy of what is loosely bound.", "°C": [200, 300, 400], "forward": {"rev-vdW-DF2_zero_point_change_to_the_top_eV": -0.08, "rev-vdW-DF2_prefactor_over_the_top_at_300_°C_per_s": "4.0e+11", "log10_rate_constant_per_s": {"rev-vdW-DF2": [4.3, 5.5, 6.4], "r²SCAN+rVV10": [4.0, 5.3, 6.3], "optB88-vdW": [2.8, 4.3, 5.4], "RPBE": [-3.4, -0.8, 1.1], "range": [7.7, 6.3, 5.3], "range_without_RPBE": [1.5, 1.2, 1.0]}}, "backward": {"rev-vdW-DF2_zero_point_change_to_the_top_eV": 0.01, "rev-vdW-DF2_prefactor_over_the_top_at_300_°C_per_s": "1.5e+12", "log10_rate_constant_per_s": {"rev-vdW-DF2": [-0.2, 2.0, 3.5], "r²SCAN+rVV10": [-1.1, 1.2, 2.8], "optB88-vdW": [0.5, 2.5, 3.9], "RPBE": [-0.2, 2.0, 3.5], "range": [1.6, 1.3, 1.1], "range_without_RPBE": [1.6, 1.3, 1.1]}}}, "in_rev-vdW-DF2": {"apart": {"Ru(PhEt)*": "Ru to 3 Ru", "Ru*": "Ru to 3 Ru", "PhEt*": "C to 1 Ru (×5)"}, "along_the_path": {"before": {"eV_against_the_top_on_the_structures_mesh": -0.36, "parting_Ru1–C12_Å": 2.05, "bonded": "Ru to 3 Ru; C to 1 Ru (×5)"}, "top": {"eV_against_the_top_on_the_structures_mesh": 0.0, "parting_Ru1–C12_Å": 2.61, "bonded": "Ru to 3 Ru; C to 1 Ru (×6)"}, "after": {"eV_against_the_top_on_the_structures_mesh": -0.2, "parting_Ru1–C12_Å": 3.56, "bonded": "Ru to 3 Ru; C to 1 Ru (×5); C to 2 Ru"}}, "at_the_top": {"bonds_to_the_slab_Å": {"Ru1–Ru(s)": [2.33, 2.34, 2.54], "C9–Ru(s)": [2.33], "C10–Ru(s)": [2.24], "C12–Ru(s)": [2.27], "C14–Ru(s)": [2.24], "C16–Ru(s)": [2.26], "C18–Ru(s)": [2.23]}, "own_bonds_Å": {"C2–C6": 1.54, "C6–C9": 1.52, "C9–C10": 1.43, "C10–C12": 1.47, "C12–C14": 1.44, "C14–C16": 1.46, "C9–C18": 1.47, "C16–C18": 1.43}, "bader_charge_e": -0.47, "bader_charges_e": {"Ru1": -0.03, "C2": 0.03, "C6": 0.05, "C9": -0.08, "C10": -0.1, "C12": -0.14, "C14": -0.1, "C16": -0.11, "C18": -0.12}, "work_function_eV": {"clean": 5.3, "with_it": 4.04}, "d_band_centre_of_the_bonded_atoms_when_clean_eV": -1.46, "largest_move_of_a_slab_atom_Å": 0.19, "wavenumbers_cm-1": "57i 43 83 93 111 120 130 195 196 205 296 326 344 391 453 474 504 549 626 705 774 786 814 833 860 883 903 930 937 1000 1024 1049 1077 1120 1140 1220 1268 1283 1302 1340 1351 1363 1401 1404 1431 1441 1447 2660 2869 2913 2938 3004 3012 3036 3046 3048 3058", "structure_Å": "Ru1 0.00 0.00 1.74; C2 4.04 3.97 4.45; H3 3.53 3.09 4.87; H4 3.45 4.86 4.73; H5 5.03 4.06 4.92; C6 4.18 3.86 2.93; H7 4.73 4.74 2.54; H8 4.78 2.97 2.67; C9 2.82 3.76 2.26; C10 2.13 2.51 2.28; H11 2.66 1.65 2.69; C12 0.66 2.46 2.31; H13 0.21 1.68 2.98; C14 -0.10 3.67 2.23; H15 -1.12 3.67 2.63; C16 0.59 4.95 2.19; H17 0.05 5.83 2.54; C18 2.02 4.99 2.20; H19 2.51 5.91 2.55; Ru(s) 0.00 -1.95 0.12; Ru(s) -1.54 0.47 0.05; Ru(s) 1.52 0.42 0.01; Ru(s) 2.72 2.81 0.13; Ru(s) -0.02 2.80 0.17; Ru(s) 1.35 5.19 0.08"}}, "run_times": ["a search for a fragment's poses with the learned potential PET-MAD (83 atoms): 240 s on 16 vCPUs (AMD EPYC).", "a search for a step's saddles with the learned potential PET-MAD, 2 runs (83 atoms): 2,952 to 3,113 s each on 16 vCPUs (AMD EPYC).", "rev-vdW-DF2 search for a saddle and its ends in our DFT code, with the learned potential PET-MAD choosing the steps (83 atoms): 579 s on 16 vCPUs (AMD EPYC).", "rev-vdW-DF2 relaxation of a slab in our DFT code (64 atoms): 29 s on 16 vCPUs (AMD EPYC).", "rev-vdW-DF2 single point on a slab in our DFT code, with a search for lower electronic states, 3 runs (64 to 83 atoms): 18 to 319 s each on 16 vCPUs (AMD EPYC).", "r²SCAN+rVV10 single point on a slab in our DFT code, with a search for lower electronic states, 2 runs (64 to 83 atoms): 115 to 184 s each on 16 vCPUs (AMD EPYC).", "optB88-vdW single point on a slab in our DFT code, with a search for lower electronic states, 2 runs (64 to 83 atoms): 35 to 53 s each on 16 vCPUs (AMD EPYC).", "RPBE single point on a slab in our DFT code, with a search for lower electronic states, 2 runs (64 to 83 atoms): 31 to 59 s each on 16 vCPUs (AMD EPYC).", "searches for saddles and their ends with a learned potential, and not DFT (83 atoms): 20 s on one shared H100.", "rev-vdW-DF2 force constants of an adsorbate by finite differences in our DFT code, 4 runs (83 atoms): 280 to 547 s each on 16 vCPUs (AMD EPYC)."]}